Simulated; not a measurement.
{"formula": "C15H15Hf", "space_group": "P6_3/m", "property": "effective masses", "method": {"name": "r²SCAN+rVV10 without spin–orbit coupling or phonons, as the bare bands' conductivity masses, averaged over each edge's carriers at 300 K", "program": "The DFT code and BoltzTraP2 26.3.1"}, "notes": ["A carrier's mass is the harmonic mean over directions.", "The distance to the next band is the least at one k-point, among the states within 0.1 eV of the edge.", "A density-of-states mass is that of one band with both spins which would hold as many carriers.", "Spin–orbit coupling splits a degenerate valence top, and can make the holes' density-of-states mass lighter.", "The moments are held in their order, which a real crystal may have lost at 300 K. Another order, even of nearly the same energy, can halve or double a heavy mass.", "Values are capped at 50 mₑ. A heavier mass is only rough, and the interpolation's noise can make it far too light.", "Coordinates of k are in the reciprocal axes of the conventional cell.", "The remaining notes are on the crystal's structure and ground state.", "Without a U, the gap in r²SCAN+rVV10 of a compound with moments on an open d shell can be several times too narrow.", "r²SCAN+rVV10 can choose the wrong magnetic order, or give one to a crystal that really has none."], "caution": "Some of these results are doubtful; see the notes after them.", "structure": {"cell": {"a": 7.884, "c": 9.983}, "sites": [["Hf", "2c", "1/3", "2/3", 0.25], ["C", "6h", 0.121, 0.2948, 0.25], ["C", "12i", 0.0218, 0.4369, 0.6797], ["C", "12i", 0.1044, 0.7581, 0.1353], ["H", "6h", 0.2657, 0.036, 0.25], ["H", "12i", 0.0994, 0.5637, 0.6159], ["H", "12i", 0.1314, 0.8077, 0.0326]], "relaxed_in": "r²SCAN+rVV10", "starting_structure": "a measured one from the Crystallography Open Database"}, "values": {"electron_mass_mₑ": 4.6, "electron_masses_by_direction_mₑ": {"in the ab plane": 3.9, "along c": 7.7}, "electron_density_of_states_mass_mₑ": 3.4, "effective_density_of_conduction_states_at_300_K_per_cm3": 1.6e+20, "conduction_bottom_at": "near k = (0, 0, 0.33)", "distance_to_the_next_conduction_band_of_its_spin_eV": 0.0, "distance_to_the_conduction_bottom_of_the_other_spin_eV": 1.16, "hole_mass_mₑ": 27, "hole_masses_by_direction_mₑ": {"in the ab plane": 19, "along c": "over 50"}, "hole_density_of_states_mass_mₑ": 15, "effective_density_of_valence_states_at_300_K_per_cm3": 1.5e+21, "valence_top_at": "H", "distance_to_the_next_valence_band_of_its_spin_eV": 0.0, "distance_to_the_valence_top_of_the_other_spin_eV": 0.92}, "ground_state": {"method": "r²SCAN+rVV10", "program": "dft", "energy_above_hull_meV_per_atom": 200, "magnetic_order": "ferromagnetic", "kind_of_order_is_decided_in_this_method": false}, "notes_on_the_results": {"notes": ["Holes, whose edge lies at H: 18.8 mₑ in the ab plane and 300 along c, with a harmonic mean of 27.4. Their density-of-states mass, that of one band with both spins which would hold as many carriers as all their valleys do, is 15.4 mₑ. Two bands of one spin meet at the edge, to within 5 meV. The other spin's edge lies about 0.92 eV lower.", "The remaining notes are on the crystal's structure and ground state.", "Its volume ends 5% smaller than in the measured structure from which it began. The calculation leaves out thermal and zero-point expansion.", "The magnetic order is undecided, since the lowest states are too close to rank with confidence.", "The gap depends on the order: in r²SCAN+rVV10 and on the same k-points, another state, with opposed spins and no net moment, has a gap that is 0.08 eV wider."], "on_the_method": {"known_error": "We have no test on magnets or on crystals of molecules or on bands as narrow as its electrons' and holes', whose masses depend strongly on the functional, and whose real carriers often hop as small polarons."}}, "run_times": {"this_property": ["r²SCAN+rVV10 single point with band energies, 6 runs (62 atoms, 144 k-points, spin-polarised): from 18 s (bands at 12 k-points) to 99 s (bands at 320 k-points) on 16 vCPUs, summing to 5.0 min.", "BoltzTraP2, band interpolation and Boltzmann transport (62 atoms, 4 bands, 53 irreducible k-points): 3 s on 4 vCPUs (Intel Xeon).", "Together these used 81 vCPU-minutes."]}}